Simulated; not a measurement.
{"formula": "SnGe(PO4)2", "space_group": "C2/m", "property": "Seebeck coefficient against doping and temperature", "of": {"carriers": "electrons"}, "method": {"name": "Boltzmann equation at a constant relaxation time, on HSE06's bands with spin–orbit coupling, as our own script fitted them to its levels and r²SCAN's", "program": "The DFT code and BoltzTraP2 26.3.1", "known_error": "In our only tests with gaps over 1 eV in r²SCAN, on three oxides and TiCoSb, whose gaps reach 2.2 eV, it fell short of all 14 measured coefficients, typically by a third."}, "notes": ["BoltzTraP2 interpolated the bands from 394 k-points that symmetry leaves distinct, and misses further points near the edges by about 1 meV.", "Each mass is that of one parabolic band with as many electrons and the same conductivity or Seebeck coefficient.", "The values without an axis are for grains of all orientations side by side. In so low a symmetry the axes are the conductivity's principal ones, which are found anew at each doping and temperature.", "While one sign of carrier conducts, the coefficient depends on how the relaxation time changes with energy, and not on its length. The second set of values has scattering in proportion to the density of states, which in doped crystals missed measurements by more, nearly always falling short, and sometimes had the wrong sign.", "Doping only moves the Fermi level in the static crystal's bands, which is crude at 10²¹ per cm³. Phonon drag and polarons are left out, and whether the crystal can be so doped or so heated isn't calculated.", "The remaining notes are on the crystal's structure and ground state.", "The gap in r²SCAN is typically 20 to 30% too narrow, by our tests."], "caution": "Some of these results are doubtful; see the notes after them.", "structure": {"cell": {"a": 7.846, "b": 5.111, "c": 7.329, "beta": 93.12}, "sites": [["Sn", "2a", 0, 0, 0], ["Ge", "2c", 0, 0, 0.5], ["P", "4i", 0.3641, 0, 0.707], ["O", "4i", 0.231, 0, 0.5475], ["O", "4i", 0.301, 0, 0.8976], ["O", "8j", 0.0214, 0.2528, 0.3136]], "relaxed_in": "r²SCAN", "starting_structure": "a calculated one from the Open Quantum Materials Database"}, "values": {"net_doping_per_cm3": [1e+18, 1e+19, 1e+20, 1e+21], "seebeck_coefficient_microvolt_per_K": {"300 K": [-469, -283, -162, -93], "600 K": [-669, -473, -292, -144], "900 K": [-747, -549, -355, -174]}, "seebeck_coefficient_with_scattering_by_density_of_states_microvolt_per_K": {"300 K": [-373, -182, -19, -5], "600 K": [-510, -313, -128, -18], "900 K": [-601, -404, -211, -59]}, "seebeck_coefficient_by_axis_microvolt_per_K": {"best conducting": {"300 K": [-465, -278, -154, -100], "600 K": [-677, -481, -299, -150], "900 K": [-753, -555, -360, -178]}, "second": {"300 K": [-472, -285, -166, -87], "600 K": [-656, -460, -279, -135], "900 K": [-735, -537, -342, -164]}, "third": {"300 K": [-474, -288, -170, -89], "600 K": [-677, -481, -299, -150], "900 K": [-757, -559, -364, -182]}}, "conductivity_over_relaxation_time_1e18_per_ohm_m_s": {"300 K": [0.043, 0.42, 3.4, 21], "600 K": [0.026, 0.25, 2.4, 18], "900 K": [0.018, 0.18, 1.8, 15]}, "conductivity_over_relaxation_time_by_axis_1e18_per_ohm_m_s": {"best conducting": {"300 K": [0.054, 0.53, 4.1, 27], "600 K": [0.031, 0.31, 2.9, 23], "900 K": [0.022, 0.22, 2.2, 19]}, "second": {"300 K": [0.049, 0.48, 3.9, 24], "600 K": [0.03, 0.3, 2.8, 20], "900 K": [0.02, 0.2, 1.9, 16]}, "third": {"300 K": [0.025, 0.24, 2.0, 13], "600 K": [0.016, 0.16, 1.5, 11], "900 K": [0.012, 0.12, 1.1, 9.6]}}, "fermi_level_above_the_conduction_band_bottom_eV": {"300 K": [-0.07, 0.0, 0.08, 0.19], "600 K": [-0.24, -0.12, 0.01, 0.16], "900 K": [-0.45, -0.27, -0.09, 0.11]}, "conductivity_mass_in_electron_masses": {"300 K": [0.66, 0.68, 0.84, 1.3], "600 K": [1.1, 1.1, 1.2, 1.6], "900 K": [1.6, 1.6, 1.6, 1.9]}, "seebeck_mass_in_electron_masses": {"300 K": [0.83, 0.89, 1.5, 3.3], "600 K": [1.9, 2.0, 2.2, 2.9], "900 K": [2.4, 2.4, 2.4, 2.5]}, "highest_power_factor_over_relaxation_time_1e10_W_per_m_K2_s": {"300 K": 18, "600 K": 38, "900 K": 45}, "doping_at_that_power_factor_per_cm3": {"300 K": 1e+21, "600 K": 9e+20, "900 K": 1e+21}, "seebeck_coefficient_at_that_power_factor_microvolt_per_K": {"300 K": -93, "600 K": -149, "900 K": -177}, "with_a_coefficient_of_at_least_100_microvolt_per_K": {"highest_power_factor_over_relaxation_time_1e10_W_per_m_K2_s": {"300 K": 18}, "doping_at_that_power_factor_per_cm3": {"300 K": 8e+20}, "seebeck_coefficient_at_that_power_factor_microvolt_per_K": {"300 K": -101}}, "gap_of_these_bands_eV": 5.23}, "ground_state": {"method": "r²SCAN", "program": "dft", "energy_above_hull_meV_per_atom": 37, "magnetic_order": "none"}, "notes_on_the_results": {"notes": ["The bands are r²SCAN's, corrected by a fit to HSE06's own levels at 53 k-points. Near the edges the fit misses a point that is left out of it by about 3 meV, on average.", "The bands have a gap of 5.23 eV, against a gap of 4.38 eV in r²SCAN with spin–orbit coupling.", "Within 0.3 eV of their bottom, the conduction bands have minima at the zone-boundary point k = (0, 0, 0.5) (one valley), at the zone-boundary point k = (0.5, 0.5, 0) (2 valleys, 0.10 eV higher) and at a point near k = (0.57, 0, 0.08) (2 valleys, 0.17 eV higher). Here k is in the reciprocal axes of the conventional cell. Valleys with a barrier of under 15 meV between them count as one.", "The highest power factor is sought among the dopings of 10¹⁷ to 10²¹ per cm³ that give the coefficient the carriers' own sign, and leave the Fermi level within 0.5 eV of the gap. At 300 K it is still rising at one of those limits. At 300 K its coefficient is under 100 μV/K in size, so the carriers' own conduction of heat would leave a poor thermoelectric."]}, "run_times": {"this_property": ["r²SCAN+SOC single point with band energies, 7 runs (12 atoms, 64 k-points): from 5 s (bands at 8 k-points) to 28 s (bands at 153 k-points) on 16 vCPUs (AMD EPYC), summing to 89 s.", "Gaussian-process model of a hybrid's correction to the bands, 3 runs: 1 to 2 s each on 4 vCPUs (AMD EPYC), summing to 5 s.", "HSE06+SOC single point with band energies, 2 runs (12 atoms, 30 k-points, light settings): 37 s (bands at 18 k-points) and 43 s (bands at 23 k-points) on 16 vCPUs (AMD EPYC).", "BoltzTraP2, band interpolation and Boltzmann transport (12 atoms, 6 bands, 394 irreducible k-points): 8 s on 4 vCPUs (AMD EPYC).", "BoltzTraP2, band interpolation and search for valleys (12 atoms, 6 bands, 394 irreducible k-points): 4 s on 4 vCPUs (AMD EPYC).", "Together these used 46 vCPU-minutes."]}}